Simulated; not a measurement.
{"formula": "Te2Se", "space_group": "P6_3mc", "property": "point defect", "of": {"defect": "Sb on Se's site"}, "method": {"name": "DD-RSH-CAM supercell at one k-point, with the atoms held where r²SCAN+rVV10 left them after a search in PBEsol, and corrected for its size", "program": "VASP 6.6.1, with our DFT code for the band gap and the permittivities, and pydefect 0.10.1 for the correction", "known_error": "Four deep acceptors' levels were 0.4 to 1.2 eV deeper than measured."}, "notes": ["Charges from +1 to −1 were calculated, in a supercell of 48 atoms whose images lie 10.8 Å apart. There, at one mean-value k-point, away from Γ, VASP relaxed ten defect structures with PBEsol, and then, with r²SCAN+rVV10, the best at each charge that the defect held. A relaxation stops, often at its first step in the second functional, once it is predicted to gain under 4 meV more in the first or 8 meV in the second, and that gain is counted. One that runs out of steps may have up to 50 meV left. The size correction (after Kumagai and Oba) uses a static permittivity of 18 to 194 by axis.", "Only the nearest neighbours are listed, so longer bonds may be left out.", "The remaining notes are on the crystal's structure and ground state.", "Without spin–orbit coupling, a narrow gap in r²SCAN+rVV10 of a compound of Sb, Te, Hg or Tl can be too wide as well as too narrow.", "With spin–orbit coupling a gap in r²SCAN+rVV10 is usually too narrow, so it needn't be nearer the real one than the gap without."], "caution": "Some of these results are doubtful; see the notes after them.", "structure": {"cell": {"a": 4.07, "c": 12.738}, "sites": [["Te", "2a", 0, 0, 0], ["Te", "2b", "1/3", "2/3", 0.1472], ["Se", "2b", "1/3", "2/3", 0.7738]], "relaxed_in": "r²SCAN+rVV10", "starting_structure": "a calculated one from the Open Quantum Materials Database"}, "values": {"host_band_gap_eV": 0.7}, "ground_state": {"method": "r²SCAN+rVV10", "program": "our DFT code", "energy_above_hull_meV_per_atom": 56, "magnetic_order": "none"}, "notes_on_the_results": {"notes": ["VASP then ran DD-RSH-CAM on two of the defect's structures and on the perfect cell, with the atoms held. Those are the states that were stable in r²SCAN or might become so, and the hybrid hasn't tested any other charge. The valence-band top is the perfect cell's highest level, moved by r²SCAN's step from its k-point to the true top, and the gap of 0.7 eV is DD-RSH-CAM's by our DFT code. These values leave out spin–orbit coupling, which narrows the ground state's gap by 0.31 eV. DD-RSH-CAM's share of exact exchange falls from 100% at short range to 4% at long range, which is the inverse of the crystal's electronic permittivity, and is half way between at 0.4 Å.", "As the Fermi level rises through the gap, the defect's charge seems to go from +1 to −1. (+1/−1) isn't settled: at a charge of 0, the search for a trapped hole found only one that is spread over many atoms, whose depth this method can't give. Whatever that state's energy, the charges +1 and −1 cross 0.26 eV above the valence-band top and 0.44 eV below the conduction-band bottom, so the acceptor level is at least that deep. The charge of +1 may not be stable at all, since the state at a charge of 0 may lie lower.", "Counting from the valence-band top, the study from r²SCAN+rVV10's energies, in HSE06's gap of 0.8 eV, has (+1/−1) unsettled at 0.19 eV.", "At a charge of −1, it has 6 Te at 2.94 to 3.51 Å, where Se had 3 Te at 2.85 Å, and lies 0.3 Å off the site. At a charge of +1, it has 1 Se at 2.61 Å and 2 Te at 2.88 to 3.05 Å, where Se had 3 Te at 2.85 Å (of which 1 Te is now 3.70 Å away), and lies 0.8 Å off the site, and one Se atom has moved 0.8 Å towards the defect's site.", "In r²SCAN another spin lay about as low at a charge of +1. The hybrid wasn't run with that spin, so such a charge may be more stable than it seems here.", "The remaining notes are on the crystal's structure and ground state.", "The crystal's relaxation began in space group Cmc2_1 with 6 atoms in the primitive cell, and ended within 0.03 Å of the higher symmetry of space group P6_3mc.", "The crystal lies 56 meV per atom above another structure of this formula, one from our own calculations in space group C2, whose strongest bonds, judged by their lengths, form chains."]}, "run_times": {"this_property": ["Our DFT code, r²SCAN DFPT permittivity and Born charges with their ground state (6 atoms, 243 k-points, 784-point k-mesh for the density and further k-points of its own for the field's response): 88 s on 16 vCPUs (AMD EPYC).", "Our DFT code, RPA@r²SCAN dielectric matrix at one q-point with its ground state (6 atoms, 4 k-points, 762 empty bands, 150 eV screening cutoff): 14 s on 16 vCPUs (AMD EPYC).", "Our DFT code, DD-RSH-CAM single point (6 atoms, 96 k-points): 50 s on 16 vCPUs (AMD EPYC).", "Our DFT code, DD-RSH-CAM's screened stand-in single point with band energies (6 atoms, 96 k-points, bands at 9 k-points): 2.8 min on 16 vCPUs (Intel Xeon).", "Our DFT code, r²SCAN single point, 2 runs (6 atoms): 11 s (48 k-points) and 18 s (243 k-points) on 4 vCPUs (AMD EPYC).", "Our DFT code, r²SCAN single point with band energies, 4 runs (6 atoms, 128 k-points): from 14 s (bands at 10 k-points) to 35 s (bands at 147 k-points) on 4 vCPUs (AMD EPYC), summing to 93 s.", "Our DFT code, HSE06 single point with band energies (6 atoms, 96 k-points, bands at 9 k-points): 2.6 min on 16 vCPUs (AMD EPYC).", "Our DFT code, r²SCAN single point with band energies (6 atoms, 96 k-points, bands at 4 k-points): 12 s on 4 vCPUs (AMD EPYC).", "Our DFT code, r²SCAN DFPT Γ-point phonons, permittivity and Born charges with their ground state (6 atoms, 243 k-points, 784-point k-mesh for the density and further k-points of its own for the field's response): 1.7 min on 16 vCPUs (AMD EPYC).", "pydefect, finite-size charge corrections, 12 runs: 3 s each on 4 vCPUs (AMD EPYC), summing to 36 s.", "Its runs, timed or not, include those on the perfect crystal, and the semilocal search for the defect's structures."]}}